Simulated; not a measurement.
{"formula": "C2H3AgN4", "space_group": "C2/c", "property": "electric field gradients and quadrupole couplings", "method": {"name": "r²SCAN+rVV10", "program": "dft", "known_error": "In our tests on 74 crystals, 83 quadrupole couplings of various elements lay typically 10% from the measured ones, and within 25% four times in five, though small ones can be far off."}, "notes": ["The gradients are for atoms at rest. Vzz is the tensor's principal value of largest size. A coupling is the size of eQVzz/h, for the isotope's tabulated quadrupole moment Q (Stone, IAEA, INDC(NDS)-0833, 2021). A site's number counts its element's sites in the structure's order.", "Our tests had no ²H, and no ¹⁴N in a molecule. Where water or a CH₃, NH₃ or NH₄ group turns, a measured coupling is an average, and can be far smaller.", "The remaining notes are on the crystal's structure and ground state.", "Another structure of this formula may hold other molecules, as an isomer does, and then isn't a form of the same compound.", "The gap in r²SCAN+rVV10 is typically 20 to 30% too narrow, by our tests."], "caution": "Some of these results are doubtful; see the notes after them.", "values": {"sites": {"Ag": {"Vzz_1e21_V_per_m2": 20.0, "asymmetry": 0.25}, "C1": {"Vzz_1e21_V_per_m2": 1.24, "asymmetry": 0.28}, "C2": {"Vzz_1e21_V_per_m2": -1.99, "asymmetry": 0.94}, "N1": {"Vzz_1e21_V_per_m2": -6.1, "asymmetry": 0.92, "Vzz_axis": "at 37° to its shortest bond (to C)", "isotope": "14N", "quadrupole_coupling_size_MHz": 3.02, "highest_NQR_line_MHz": 2.95}, "N2": {"Vzz_1e21_V_per_m2": -6.65, "asymmetry": 0.9, "Vzz_axis": "at 52° to its shortest bond (to N)", "isotope": "14N", "quadrupole_coupling_size_MHz": 3.29, "highest_NQR_line_MHz": 3.2}, "N3": {"Vzz_1e21_V_per_m2": -5.84, "asymmetry": 0.9, "Vzz_axis": "at 40° to its shortest bond (to C)", "isotope": "14N", "quadrupole_coupling_size_MHz": 2.89, "highest_NQR_line_MHz": 2.81}, "N4": {"Vzz_1e21_V_per_m2": -8.62, "asymmetry": 0.56, "Vzz_axis": "at 52° to its shortest bond (to N)", "isotope": "14N", "quadrupole_coupling_size_MHz": 4.26, "highest_NQR_line_MHz": 3.79}, "H1": {"Vzz_1e21_V_per_m2": 2.75, "asymmetry": 0.04, "isotope": "2H", "quadrupole_coupling_size_MHz": 0.19, "highest_NQR_line_MHz": 0.145}, "H2": {"Vzz_1e21_V_per_m2": 2.8, "asymmetry": 0.04, "isotope": "2H", "quadrupole_coupling_size_MHz": 0.193, "highest_NQR_line_MHz": 0.147}, "H3": {"Vzz_1e21_V_per_m2": 2.71, "asymmetry": 0.04, "isotope": "2H", "quadrupole_coupling_size_MHz": 0.187, "highest_NQR_line_MHz": 0.142}}}, "structure": {"cell": {"a": 9.463, "b": 11.384, "c": 7.483, "beta": 96.68}, "sites": [["Ag", "8f", 0.1222, 0.1191, 0.1268], ["C", "8f", 0.0681, 0.3727, 0.5467], ["C", "8f", 0.1227, 0.2594, 0.6218], ["N", "8f", 0.0737, 0.1545, 0.565], ["N", "8f", 0.1475, 0.0759, 0.6723], ["N", "8f", 0.2249, 0.246, 0.7596], ["N", "8f", 0.2376, 0.1299, 0.7894], ["H", "8f", 0.0404, 0.3871, 0.9216], ["H", "8f", 0.0633, 0.3726, 0.4004], ["H", "8f", 0.1356, 0.4451, 0.6007]], "relaxed_in": "r²SCAN+rVV10", "starting_structure": "a measured one from the Crystallography Open Database"}, "ground_state": {"method": "r²SCAN+rVV10", "program": "dft", "energy_above_hull_meV_per_atom": 287, "magnetic_order": "none"}, "notes_on_the_results": {"notes": ["By Löwdin's projections, N1's p orbital along the axis of Vzz holds 1.51 electrons, and the two across it 1.17 each on average; N2's p orbital along the axis of Vzz holds 1.46 electrons, and the two across it 1.11 each on average; N4's p orbital along the axis of Vzz holds 1.48 electrons, and the two across it 1.07 each on average. These counts move charge from anions to cations, so they compare only between sites with like neighbours, and to about 0.03 electron. In our tests such counts followed large changes of a gradient, but not always those of about 10%.", "Where the asymmetry is near 1, Vzz's sign and axis say little.", "The remaining notes are on the crystal's structure and ground state.", "The crystal's strongest bonds, judged by their lengths, formed layers before its relaxation, and now form a three-dimensional network.", "Another structure of this formula, in space group C2/c too but with its atoms arranged differently, lies 73 meV per atom below the crystal."]}, "run_times": {"this_property": ["r²SCAN+rVV10 single point with electric field gradients (40 atoms, 96 k-points): 16 s on 16 vCPUs (AMD EPYC).", "r²SCAN+rVV10 single point (40 atoms, 96 k-points): 24 s on 16 vCPUs (AMD EPYC).", "Together these used 11 vCPU-minutes."]}}